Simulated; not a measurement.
{"formula": "Sr4ZnSi3", "space_group": "Pmm2", "property": "relaxed structure and formation energy", "method": {"name": "r²SCAN", "program": "dft", "known_error": "On alloys and other crystals with few anions or none in our tests, it missed measured formation enthalpies by 0.05 eV per atom and volumes by 1.5% on average. Its competing phases and elements may have used any of our builds. Put on one zero, their energies agreed within 0.13 meV per atom in nine of ten, but about one magnetic run in fifty ended in another state."}, "notes": ["A learned potential took the relaxation's first steps, and DFT finished it. No distortion of lower symmetry was looked for, except any that an order of spins or orbitals brings, so the crystal may be unstable against one.", "The hull is built from a list of measured and predicted phases of these elements, in the same method. Most of those were relaxed by a learned potential and then loosely by DFT, which in a few left the potential's cell as it was.", "The states at the Fermi level are averaged over about 0.1 eV.", "A label such as Sr1 counts that element's sites, in the structure's order.", "The formation energy is relative to fcc Sr (ferromagnetic in r²SCAN, unlike the real metal; the moments lower that metal by about 8 meV per Sr atom), hcp Zn and diamond Si.", "Our list of phases has no other structure of this formula, so none was compared."], "structure": {"cell": {"a": 4.201, "b": 4.71, "c": 11.644}, "sites": [["Sr", "1a", 0, 0, 0], ["Sr", "1b", 0, 0.5, 0.4901], ["Sr", "1c", 0.5, 0, 0.2736], ["Sr", "1d", 0.5, 0.5, 0.7738], ["Zn", "1a", 0, 0, 0.6842], ["Si", "1b", 0, 0.5, 0.1962], ["Si", "1c", 0.5, 0, 0.5662], ["Si", "1d", 0.5, 0.5, 0.075]], "relaxed_in": "r²SCAN", "before_relaxation": {"source": "a calculated one from the Alexandria database", "space_group": "Pmm2", "cell": {"a": 4.191, "b": 4.722, "c": 11.713}, "sites": [["Sr", "1a", 0, 0, 0], ["Sr", "1b", 0, 0.5, 0.4893], ["Sr", "1c", 0.5, 0, 0.2732], ["Sr", "1d", 0.5, 0.5, 0.7745], ["Zn", "1a", 0, 0, 0.6868], ["Si", "1b", 0, 0.5, 0.1961], ["Si", "1c", 0.5, 0, 0.5638], ["Si", "1d", 0.5, 0.5, 0.0747]]}}, "values": {"formation_energy_eV_per_atom": -0.454, "energy_above_hull_meV_per_atom": 51, "cohesive_energy_eV_per_atom": 3.29, "band_gap_eV": 0.0, "states_at_fermi_level_per_eV_per_atom": 0.34, "unenhanced_sommerfeld_coefficient_mJ_per_K2_per_mol_of_atoms": 0.81, "density_g_per_cm3": 3.6, "volume_Å3_per_atom": 28.8, "magnetic_order": "none", "dimensions_of_bonding": 3, "is_polar": true, "nearest_neighbours_Å": {"Zn–Si": 2.51, "Si–Si": 2.53, "Sr–Zn": 3.26, "Sr–Si": 3.27}, "neighbours": {"Sr1": "6 Si (4 at 3.27 and 2 at 3.28 Å), 1 Zn at 3.68 Å and 8 Sr (2 at 3.82, 4 at 4.11 and 2 at 4.20 Å)", "Sr2": "2 Zn at 3.26 Å, 5 Si (4 at 3.28 and 1 at 3.42 Å) and 6 Sr (2 at 3.91 and 4 at 4.04 Å)", "Sr3": "7 Si (4 at 3.28, 2 at 3.30 and 1 at 3.41 Å) and 6 Sr (2 at 3.82 and 4 at 4.04 Å)", "Sr4": "4 Zn at 3.32 Å, 3 Si (2 at 3.38 and 1 at 3.51 Å) and 8 Sr (2 at 3.91, 4 at 4.11 and 2 at 4.20 Å)", "Zn": "2 Si at 2.51 Å (114° apart) and 7 Sr (2 at 3.26, 4 at 3.32 and 1 at 3.68 Å)", "Si1 and Si3": "2 Si at 2.53 Å (112° apart) and 7 Sr at 3.27 to 3.51 Å", "Si2": "2 Zn at 2.51 Å (114° apart) and 7 Sr (4 at 3.28, 2 at 3.38 and 1 at 3.41 Å)"}, "lowest_mixture_of_other_formulas": [{"formula": "Sr2Si", "space_group": "Pnma", "share_of_atoms": 0.375, "formation_energy_eV_per_atom": -0.463, "structure_is_from": "the Materials Project"}, {"formula": "SrZnSi", "space_group": "P6_3/mmc", "share_of_atoms": 0.375, "formation_energy_eV_per_atom": -0.519, "structure_is_from": "the Materials Project"}, {"formula": "SrSi", "space_group": "Cmcm", "share_of_atoms": 0.25, "formation_energy_eV_per_atom": -0.547, "structure_is_from": "the Materials Project"}], "energy_above_that_mixture_meV_per_atom": 51}, "notes_on_the_results": {"notes": ["The relaxed crystal is itself among the listed phases, one from Alexandria.", "No moments survive from a start with parallel spins."]}, "run_times": {"relaxation_and_ground_state": ["The learned potential PET-MAD, first guess at the structure, which DFT may not use (8 atoms): 12 s on 4 vCPUs (Intel Xeon).", "r²SCAN single point, 4 runs (8 atoms): from 13 s (168 k-points, light settings) to 21 s (168 k-points, spin-polarised, light settings) on 4 vCPUs, summing to 69 s.", "r²SCAN relaxation (8 atoms, 168 k-points, 5 steps): 96 s on 4 vCPUs (AMD EPYC 7R43).", "r²SCAN single point with band energies (8 atoms, 210 k-points, bands at 186 k-points): 33 s on 4 vCPUs (Intel Xeon 6975P-C).", "Together these used 14 vCPU-minutes."]}}